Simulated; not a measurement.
{"formula": "Sc(Se2O6)(SeO3)", "space_group": "Cc", "property": "orbital make-up of the electronic states", "method": {"name": "r²SCAN, with Löwdin's projections of the states", "program": "our DFT code", "known_error": "In our tests on 61 crystals, our DFT code and VASP agreed within 0.05 eV on a centre and 1 point on a share nine times in ten, but another choice of orbitals often changes a share by 10 to 60% of itself, and typically moves a centre by 0.1 eV, or by 0.3 for an early metal's d and 0.7 for a metal's p."}, "notes": ["Our DFT code projects the states on free atoms' orbitals, made orthogonal by Löwdin's method, and our own script averages over energy, so counts and shares are approximate.", "A shell's centre is the mean energy of the middle 80% of its filled states, over all its element's atoms, and its marks are the means around their 10% and 90% points. Its count includes its share of the bonds, so a formally empty shell has one too.", "What a shell has below the lowest energy that is counted, as in the 2s bands of N, O and F, is left out, so its count can be short.", "Energies are from the Fermi level, and states are counted down to −12 eV. A shell may have gaps between its marks, so its centre is a mean and needn't be a level. Weight in a distant band can pull a mark far out, and the centre too.", "Densities of states are of both spins, and are converged to about 5%, except beside narrow peaks and in dips. Those at the Fermi level are averaged over about 0.1 eV, so beside a steep edge they take in its tail.", "The rest of the states lies in shells that aren't named, such as most elements' outer s, or in no orbital, as between the atoms. Most metals' empty p shells aren't projected on, so their neighbours' counts and shares take in part of that weight.", "The d shell of Sc is wide enough to take in part of the neighbours' states, so its weight in the filled states and at the Fermi level can be too high.", "These states are calculated without spin–orbit coupling, which would split Se 4p."], "caution": "The crystal's structure or ground state is in some doubt; see the notes after the results.", "values": {"filled_shells": {"Sc 3d": {"electrons_per_atom": 1.1, "centre_eV": -3.87, "lower_mark_eV": -7.8, "upper_mark_eV": -1.6}, "Se 4p": {"electrons_per_atom": 1.8, "centre_eV": -5.57, "lower_mark_eV": -7.7, "upper_mark_eV": -2.7}, "O 2p": {"electrons_per_atom": 4.8, "centre_eV": -3.01, "lower_mark_eV": -6.8, "upper_mark_eV": -1.2}}, "states_at_the_fermi_level_per_eV_per_atom": 0.031, "mean_states_per_eV_per_atom_in_ranges_from_the_fermi_level": {"−1.5 to 0 eV": 0.47, "−0.3 to 0 eV": 0.047, "0 to 0.3 eV": 0.041, "0 to 1.5 eV": 0.051}, "shares_at_the_fermi_level_percent": {"O 2p": 64, "Se 4p": 15, "Sc 3d": 2, "the rest": 19}, "states_at_the_fermi_level_per_eV_per_atom_of_its_element": {"Sc 3d": 0.009, "Se 4p": 0.02, "O 2p": 0.029}}, "structure": {"cell": {"a": 12.219, "b": 8.946, "c": 7.444, "beta": 107.37}, "sites": [["Sc", "4a", 0, 0.2425, 0], ["Se", "4a", 0.1101, 0.4037, 0.6681], ["Se", "4a", 0.2645, 0.0546, 0.2175], ["Se", "4a", 0.381, 0.3879, 0.8461], ["O", "4a", 0.0195, 0.4569, 0.1297], ["O", "4a", 0.09, 0.2837, 0.5011], ["O", "4a", 0.1175, 0.3233, 0.8692], ["O", "4a", 0.141, 0.1424, 0.1819], ["O", "4a", 0.2423, 0.4907, 0.7144], ["O", "4a", 0.2776, 0.0546, 0.9055], ["O", "4a", 0.3652, 0.1847, 0.2717], ["O", "4a", 0.3912, 0.2951, 0.6596], ["O", "4a", 0.4624, 0.4634, 0.3558]], "relaxed_in": "r²SCAN", "starting_structure": "a calculated one from the Alexandria database"}, "ground_state": {"method": "r²SCAN", "program": "our DFT code", "energy_above_hull_meV_per_atom": 86, "magnetic_order": "none"}, "notes_on_the_results": {"notes": ["Within 1.5 eV of the Fermi level the density of states, per eV and atom and averaged over about 0.1 eV, is highest (1.42) at −1.20 eV. It stays above half of that from −1.43 to −0.98 eV. Within 1.5 eV of the Fermi level it is lowest (0.015) at the upper end of that range.", "The remaining notes are on the crystal's structure and ground state.", "The ground state's bands, in r²SCAN, touch or overlap only slightly, and that functional can close a real gap."]}, "run_times": {"this_property": ["Our DFT code, r²SCAN single point with density of states (26 atoms, 4×4×4 k-mesh, 10×10×10 k-mesh for the density of states): 2.8 min on 16 vCPUs (AMD EPYC)."]}}